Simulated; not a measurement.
{"series": "Exchange of hydroxide, oxide or water for C₇H₆O₃, to give Mo(VI) with 1 × salicylate, at a net charge of q", "what_changes": "the net charge q, by protons", "about": "These values are gathered from the members' own records, and the series may have further members that aren't given here. A pair of members is compared in the methods that have both. The methods disagree on it if two put it in opposite orders, each by more than any stated margin, and it's otherwise too close to tell if one is within that margin. Signs are counted likewise. A percentage is null where the mean size is within the margin. Agreement between methods doesn't show that they're right.", "quantities": [{"quantity": "log₁₀ K of exchange, with 12 outer waters", "methods_and_checks": ["Single points in def2-TZVPD and SMD water, with any CCSD(T) in a local approximation (DLPNO) and near its basis limit, on B3LYP-D4's structures and vibrations of the lowest forms that a learned potential proposed, at 25 °C. Any CCSD(T) has ωB97M-V's outer waters. All methods share their arrangements, which scatter by about 6 kJ/mol a solute, so small differences between members may be chance. We found too few measured constants of this sort to check it. As a rough guide, this is the check of our binding constants. Against 553 binding constants that were measured, or follow from measured constants, ωB97M-V's values with 12 outer waters were 2.5 powers of ten off on average (50% of their mean size), with a mean error of +1.8.", "The local approximation can err more for a metal's oxo ions than for other species. On seven such reactions it was within 0.04 eV of canonical CCSD(T) for four, and off by 1.0, 2.2 and 2.3 powers of ten for the rest, the last being for HMnO₄'s pKa with no outer waters, which it puts at −2.0 against the canonical −4.3 (about 50% off)."], "members": [{"member": "q = 0", "note": "[MoO₂(OH)₂(H₂O)] + C₇H₆O₃ ⇌ [MoO₂(C₇H₅O₃)(OH)(H₂O)] + H₂O.", "ωB97M-V": 6.2, "PBE0-D3(BJ)": 4.4, "r²SCAN-D4": 6.0}, {"member": "q = −1", "note": "[MoO₃(OH)]⁻ + C₇H₆O₃ ⇌ [MoO₂(C₇H₄O₃)(OH)(H₂O)]⁻.", "ωB97M-V": 0.4, "PBE0-D3(BJ)": -4.0, "r²SCAN-D4": -1.8, "CCSD(T)": 1.3}, {"member": "q = −2", "note": "[MoO₄]²⁻ + C₇H₆O₃ ⇌ [MoO₃(C₇H₄O₃)(H₂O)]²⁻.", "ωB97M-V": 3.0, "PBE0-D3(BJ)": -0.5}]}, {"quantity": "log₁₀ K of exchange, with no outer waters", "methods_and_checks": ["Single points in def2-TZVPD and SMD water, with any CCSD(T) in a local approximation (DLPNO) and near its basis limit, on B3LYP-D4's structures and vibrations of the lowest forms that a learned potential proposed, at 25 °C. Each species' form was chosen by ωB97M-V, allowing for outer waters, and so needn't be its lowest without them, or in another method. We found too few measured constants of this sort to check it. As a rough guide, this is the check of our binding constants. Against 553 binding constants that were measured, or follow from measured constants, ωB97M-V's values with no outer waters were 9.3 powers of ten off on average (185% of their mean size), with a mean error of +9.3.", "The local approximation can err more for a metal's oxo ions than for other species. On seven such reactions it was within 0.04 eV of canonical CCSD(T) for four, and off by 1.0, 2.2 and 2.3 powers of ten for the rest, the last being for HMnO₄'s pKa with no outer waters, which it puts at −2.0 against the canonical −4.3 (about 50% off)."]}, {"quantity": "the product's shortest bond from the centre to that ligand, in Å", "methods_and_checks": ["B3LYP-D4 in C-PCM water, with no outer waters. Each species' form was chosen by ωB97M-V, allowing for outer waters, and so needn't be its lowest without them, or in another method."], "members": [{"member": "q = 0", "note": "In [MoO₂(C₇H₅O₃)(OH)(H₂O)].", "B3LYP-D4": 1.955}, {"member": "q = −1", "note": "In [MoO₂(C₇H₄O₃)(OH)(H₂O)]⁻.", "B3LYP-D4": 2.037}, {"member": "q = −2", "note": "In [MoO₃(C₇H₄O₃)(H₂O)]²⁻.", "B3LYP-D4": 2.077}]}]}